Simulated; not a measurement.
{"formula": "MoNiRh2", "space_group": "Pmmn", "property": "electric field gradients and quadrupole couplings", "method": {"name": "r²SCAN", "program": "our DFT code", "known_error": "In our tests on 74 crystals, 83 quadrupole couplings of various elements lay typically 10% from the measured ones, and within 25% four times in five, though small ones can be far off."}, "notes": ["The gradients are for atoms at rest. Vzz is the tensor's principal value of largest size. A coupling is the size of eQVzz/h, for the isotope's tabulated quadrupole moment Q (Stone, IAEA, INDC(NDS)-0833, 2021).", "The gradient at Ni is less sure than the known error says. In our repeats of gradients over 0.3 × 10²¹ V/m² that passed our other checks, our DFT code's and VASP's sizes differed by over a quarter at 17 of 48 sites of Ni and 12 of 44 of Ir, against 4% of all others."], "caution": "Some of these results are doubtful; see the notes after them.", "structure": {"origin_choice": 2, "cell": {"a": 4.242, "b": 5.397, "c": 4.642}, "sites": [["Mo", "2a", 0.25, 0.25, 0.1603], ["Ni", "2b", 0.25, 0.75, 0.1663], ["Rh", "4e", 0.25, 0.0029, 0.6784]], "relaxed_in": "r²SCAN", "starting_structure": "a calculated one from the Alexandria database"}, "values": {"sites": {"Mo": {"Vzz_1e21_V_per_m2": 2.39, "asymmetry": 0.32, "Vzz_axis": "along b (towards a neighbouring Ni)", "isotope": "95Mo", "quadrupole_coupling_size_MHz": 1.27, "highest_NQR_line_MHz": 0.374}, "Ni": {"Vzz_1e21_V_per_m2": -2.73, "asymmetry": 0.81, "isotope": "61Ni", "quadrupole_coupling_size_MHz": 10.7, "highest_NQR_line_MHz": 5.91}, "Rh": {"Vzz_1e21_V_per_m2": -3.08, "asymmetry": 0.03}}}, "ground_state": {"method": "r²SCAN", "program": "our DFT code", "energy_above_hull_meV_per_atom": 0, "magnetic_order": "none"}, "notes_on_the_results": {"notes": ["By Löwdin's projections, Mo's d orbitals hold 5.20 electrons, and dxy + dx²−y² − (dxz + dyz)/2 − dz² is +0.07, with z along the axis of Vzz. These counts move charge from anions to cations, so they compare only between sites with like neighbours, and to about 0.03 electron. A positive imbalance makes Vzz more positive, but uneven p orbitals, which aren't counted, often outweigh it.", "At Ni and Rh, a coarser mesh of k-points may change the gradient by up to a quarter, or by 0.04 × 10²¹ V/m² where it is small.", "Where the asymmetry is near 1, Vzz's sign and axis say little."]}, "run_times": {"this_property": ["Our DFT code, r²SCAN single point with electric field gradients, 2 runs (8 atoms): 13 s (1,760 k-points) and 25 s (3,640 k-points) on 16 vCPUs (AMD EPYC).", "Our DFT code, r²SCAN single point (8 atoms, 864 k-points): 30 s on 4 vCPUs (AMD EPYC).", "Together these used 12 vCPU-minutes."]}}